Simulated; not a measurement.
{"fragment": "SiF", "formula": "SiF", "face": "Ti₅Si₃(0001)", "about": "Part of a network of reactions for the thermal atomic layer deposition of Ti5Si3 on itself. The slab was cut from the crystal at rev-vdW-DF2's lattice (a = 7.444, c = 5.105 Å), and is 7.7 Å thick, with its lowest 53% of atoms held and Si and Ti outermost. In rev-vdW-DF2 it had the lowest surface energy of 13 endings of 3 low-index faces that aren't polar, each in its smallest cell, at chemical potentials midway between those of the film's equilibria with its two neighbouring solids. It's a magnet in rev-vdW-DF2, with up to 0.3 μB on an atom, and the learned potentials that proposed its structures take no spin. In rev-vdW-DF2's tests of this slab with Cl, CO and an adatom, a finer k-mesh than the energies' moved an energy of adsorption by up to 0.005 eV (0.2%), and more held layers by 0.08 eV (3.8%), where the percentages are of those energies' mean size. The moments lie in the slab's held underside, and the calculated crystal has none. They vary by a few μB a cell with the method and the k-mesh, at little cost in energy. r²SCAN+rVV10 would make the clean slab a stronger magnet, and 10 meV an atom lower than without spin, but that state isn't used.", "method": "Plane-wave PAW DFT. rev-vdW-DF2 made the structures and vibrations, from starts that learned potentials proposed, and r²SCAN+rVV10, optB88-vdW and RPBE are single points on those structures. optB88-vdW is close kin to rev-vdW-DF2, so their agreement shows little, and RPBE has no dispersion, so it binds large fragments too weakly. A star marks what is adsorbed. Each fragment is alone in its cell on a clean face, where a film that grows is crowded and rough. Energies are electronic, with no zero-point energy unless they say so. The slab is Ti54Si36, with its lowest 48 atoms held, in a cell of 1.44 nm² by 25 Å, with a dipole correction. Its k-mesh is 2×2 shifted for structures and 3×3 shifted for energies, which are extrapolated from a Gaussian smearing of 0.2 eV. Each energy had a search for lower electronic states. rev-vdW-DF2's also tested for a magnet, and the other methods have spin only where it found one. Free molecules and solids were relaxed in rev-vdW-DF2 too, in cells and meshes of their own, and each method has one cutoff for them and the slab. Atoms count as bonded within 1.22 times the sum of their covalent radii plus 0.1 Å, and hollows of different stacking aren't told apart. Wavenumbers are with the slab held still, so by the reduced mass the stretch of a bond to one of its atoms is too low, by up to about half where that atom is much the lighter.", "search": "The learned potential PET-MAD relaxed 40 starts, which were made by docking it at random sites. It then tried 16 changes to the lowest. Another learned potential relaxed 48 more starts. DFT relaxed 5 of the proposed structures.", "known_errors": ["Against 9 binding energies of H, O and small molecules on Ru, Rh and Ir, derived from measurements, the mean absolute error was 0.33 eV (29% of the mean size) in rev-vdW-DF2, 0.49 (43%) in r²SCAN+rVV10, 0.33 (29%) in optB88-vdW and 0.29 (25%) in RPBE. In rev-vdW-DF2, all of them were too strong. RPBE's error is mostly that of NH₃ and two alkanes, which it binds too weakly or not at all. In rev-vdW-DF2, 7 differences between them of over 0.2 eV (0.61 on average) were 25% off, and 100% had the right sign. So rev-vdW-DF2 missed our pass mark (0.2 eV and 25%, with differences under 50% off and 85% right in sign). Trends between faces are barely tested. No measured case had a halogen, a precursor or a large ligand, or was on Mo or a compound.", "A random 75 early fragments were searched again, about three times as hard and from another seed. In rev-vdW-DF2 that found a state over 0.1 eV lower (3% of a mean formation energy) in 6 of them, by at most 0.8 eV. The larger ones among them had had about 50 to 65 starts on PET-MAD, where later ones have 112."], "first_starts_that_became_something_else_on_PET-MAD": {"F* + Si*": 14}, "formation_energy_eV": {"reaction": "HF(g) + SiH4(g) → SiF* + 2.5 H2(g)", "rev-vdW-DF2": -1.82, "r²SCAN+rVV10": -1.83, "optB88-vdW": -1.79, "RPBE": -1.31, "range": "0.52 eV, 31% of their mean size (0.04 eV without RPBE)", "signs": "agree"}, "in_rev-vdW-DF2": {"bonded": "Si to 1 Si and 3 Ti", "bonds_to_the_slab_Å": {"Si2–Ti(s)": [2.46, 2.46, 2.79], "Si2–Si(s)": [2.5]}, "own_bonds_Å": {"F1–Si2": 1.63}, "bader_charge_e": -0.7, "bader_charges_e": {"F1": -0.87, "Si2": 0.16}, "work_function_eV": {"clean": 4.54, "with_it": 4.89}, "d_band_centre_of_the_bonded_atoms_when_clean_eV": 0.95, "moment_of_the_cell_μB": {"clean": 2.07, "with_it": 1.98}, "largest_move_of_a_slab_atom_Å": 0.27, "wavenumbers_cm-1": "86 89 210 227 248 810", "poses_and_their_eV_above_it_on_the_structures_mesh": [["Si to 1 Si and 3 Ti", 0.0], ["F to 1 Ti; Si to 3 Ti", 0.03]], "structure_Å": "F1 0.00 0.00 3.09; Si2 0.00 0.00 1.47; Ti(s) 0.65 -1.70 -0.19; Ti(s) -1.15 1.41 -0.19; Ti(s) 1.94 1.12 -0.18; Si(s) -1.84 -1.07 0.15"}, "doubts": ["Some of these results are doubtful; see the notes after them."], "notes_on_the_results": {"doubts": ["It has no spin in r²SCAN+rVV10, which would make the slab a stronger magnet. Its energy includes rev-vdW-DF2's change with spin less the clean slab's, of -0.02 eV.", "It had the program's warning on its electronic state: unconfirmed state."]}, "run_times": ["a search for a fragment's poses with the learned potential PET-MAD (92 atoms): 260 s on 16 vCPUs (Intel Xeon).", "relaxations with a learned potential, and not DFT (92 atoms): 5 s on one shared H100.", "rev-vdW-DF2 relaxation of a slab, 6 runs (90 to 92 atoms): 360 to 1,848 s each on 16 vCPUs (AMD EPYC, Intel Xeon).", "rev-vdW-DF2 single point on a slab, with a search for lower electronic states, 6 runs (90 to 92 atoms): 38 to 9,352 s each on 16 vCPUs (AMD EPYC, Intel Xeon).", "r²SCAN+rVV10 single point on a slab, with a search for lower electronic states, 2 runs (90 to 92 atoms): 321 to 334 s each on 16 vCPUs (Intel Xeon).", "optB88-vdW single point on a slab, with a search for lower electronic states, 2 runs (90 to 92 atoms): 889 to 4,473 s each on 16 vCPUs (AMD EPYC, Intel Xeon).", "RPBE single point on a slab, with a search for lower electronic states, 2 runs (90 to 92 atoms): 795 to 1,175 s each on 16 vCPUs (AMD EPYC).", "rev-vdW-DF2 force constants of an adsorbate by finite differences in the DFT code (92 atoms): 657 s on 16 vCPUs (AMD EPYC)."]}